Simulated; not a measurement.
{"formula": "FrSbCl6", "space_group": "C2/c", "property": "Mössbauer parameters", "of": {"nucleus": "121Sb"}, "method": {"name": "r²SCAN+rVV10", "program": "dft", "known_error": "In our tests its isomer shifts missed 16 measured ones by 0.5 mm/s on average, and its quadrupole couplings missed 83 measured ones of various elements, three of them Sb's, by 10% in the median."}, "notes": ["The parameters are for atoms at rest. Velocities are for the γ ray of 37.13 keV. The coupling is eQVzz, for the ground level's tabulated quadrupole moment Q of −543 mb (Stone, IAEA, INDC(NDS)-0833, 2021).", "The isomer shift is against InSb, from the density at the nucleus by a straight line that is fitted to the measured shifts of 16 sites. In our tests that line put InSb itself at +0.47 mm/s, and not at zero. How well it ranks similar crystals hasn't been tested.", "Spin–orbit coupling is left out, which can move the gradients at and beside Sb. In our tests it moved some heavy elements' by next to nothing, and Bi's in Bi₂Se₃ by over half.", "The remaining notes are on the crystal's structure and ground state.", "Rough estimates, from structures that learned potentials relaxed, put some other structures of this formula higher, and DFT didn't calculate them.", "Nearly all the compounds of Fr from which the hull is built are copies of like elements' compounds, so a missing competing phase is likelier than usual.", "The gap of a halide in r²SCAN+rVV10 is typically 25 to 35% too narrow, by our tests."], "structure": {"cell": {"a": 12.283, "b": 6.411, "c": 12.39, "beta": 102.4}, "sites": [["Fr", "4e", 0, 0.1216, 0.25], ["Sb", "4c", 0.25, 0.25, 0], ["Cl", "8f", 0.0761, 0.3785, 0.8944], ["Cl", "8f", 0.1566, 0.0554, 0.543], ["Cl", "8f", 0.215, 0.4207, 0.1611]], "relaxed_in": "r²SCAN+rVV10", "starting_structure": "a guess, made by putting other elements into another crystal's structure, with its cell estimated from like compounds, by learned potentials and a fit to DFT's volumes"}, "values": {"sites": {"Sb": {"isomer_shift_mm_per_s": 4.72, "quadrupole_coupling_mm_per_s": 0.6, "Vzz_1e21_V_per_m2": -1.37, "asymmetry": 0.5, "Vzz_axis": "towards a neighbouring Cl"}}}, "ground_state": {"method": "r²SCAN+rVV10", "program": "dft", "energy_above_hull_meV_per_atom": 0, "magnetic_order": "none"}, "notes_on_the_results": {"notes": ["By Löwdin's projections, Sb's valence shell holds 1.27 s and 2.17 p electrons, of which the p orbital along the axis of Vzz holds 0.72 electrons, and the two across it 0.72 each on average. These counts move charge from anions to cations, so they compare only between sites with like neighbours, and to about 0.03 electron. In our tests an imbalance of under 0.2 electron followed the gradient poorly. In a few test crystals an s electron was worth about −19 mm/s of shift, and a p electron +1."]}, "run_times": {"this_property": ["r²SCAN+rVV10 single point with electric field gradients (16 atoms, 80 k-points): 18 s on 16 vCPUs (Intel Xeon).", "r²SCAN+rVV10 single point (16 atoms, 80 k-points): 21 s on 16 vCPUs (Intel Xeon).", "Together these used 10 vCPU-minutes."]}}